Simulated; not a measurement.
{"formula": "Y2AsP", "space_group": "R-3m", "property": "plasma frequency and Fermi velocity", "method": {"name": "r²SCAN", "program": "The DFT code and BoltzTraP2 26.3.1", "known_error": "In our tests on 28 metals, its plasma frequencies missed the measured ones by 13% in the median and were mostly too high, most of all in the magnets Fe and FeSn, at 1.7 and 2.6 times the measured."}, "notes": ["BoltzTraP2 interpolated the bands from 213 irreducible k-points. The sums over the Fermi surface are at 300 K, without spin–orbit coupling. The plasma frequency is Drude's, unscreened. All electrons are taken to have one mean free path λ, which isn't calculated. Correlations that make electrons heavier are left out."], "values": {"plasma_frequency_eV": 1.75, "rms_fermi_velocity_1e5_m_per_s": 6.02, "resistivity_times_mean_free_path_1e-16_ohm_m2": 99.0, "lowest_plasma_frequency_eV": 1.74, "highest_plasma_frequency_eV": 1.75, "resistivity_times_mean_free_path_along_best_axis_1e-16_ohm_m2": 98.6, "resistivity_times_mean_free_path_along_worst_axis_1e-16_ohm_m2": 99.8}, "structure": {"cell": {"a": 4.067, "c": 19.942}, "sites": [["Y", "6c", 0, 0, 0.248], ["As", "3a", 0, 0, 0], ["P", "3b", 0, 0, 0.5]], "relaxed_in": "r²SCAN", "starting_structure": "a calculated one from the Alexandria database"}, "ground_state": {"method": "r²SCAN", "program": "dft", "energy_above_hull_meV_per_atom": 3, "magnetic_order": "none"}, "notes_on_the_results": {"notes": ["The plasma frequency is 1.75 eV in the ab plane and 1.74 along c, with a root mean square of 1.75. On their own k-mesh, these sums have 0.077 states per eV and atom at the Fermi level.", "The resistivity times λ is 98.6 × 10⁻¹⁶ Ω m² in the ab plane and 99.8 along c, with a harmonic mean of 99.0."]}, "run_times": {"this_property": ["r²SCAN single point with band energies, 3 runs (4 atoms, 500 k-points): from 11 s (bands at 98 k-points) to 13 s (bands at 320 k-points) on 4 vCPUs (AMD EPYC), summing to 35 s.", "BoltzTraP2, band interpolation and Boltzmann transport, 2 runs (4 atoms, 4 bands): 6 s (98 irreducible k-points) and 7 s (213 irreducible k-points) on 4 vCPUs (AMD EPYC).", "Together these used 3.2 vCPU-minutes."]}}